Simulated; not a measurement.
{"formula": "PtZn2", "space_group": "Cmcm", "property": "plasma frequency and Fermi velocity", "method": {"name": "r²SCAN", "program": "The DFT code and BoltzTraP2 26.3.1", "known_error": "In our tests on 28 metals, its plasma frequencies missed the measured ones by 13% in the median and were mostly too high, most of all in the magnets Fe and FeSn, at 1.7 and 2.6 times the measured."}, "notes": ["BoltzTraP2 interpolated the bands from 1065 irreducible k-points. The sums over the Fermi surface are at 300 K, without spin–orbit coupling. The plasma frequency is Drude's, unscreened. All electrons are taken to have one mean free path λ, which isn't calculated. Correlations that make electrons heavier are left out."], "structure": {"cell": {"a": 2.806, "b": 13.916, "c": 4.327}, "sites": [["Pt", "4c", 0, 0.114, 0.25], ["Zn", "4c", 0, 0.4457, 0.25], ["Zn", "4c", 0, 0.7761, 0.25]], "relaxed_in": "r²SCAN", "starting_structure": "a calculated one from the Open Quantum Materials Database"}, "values": {"plasma_frequency_eV": 6.86, "rms_fermi_velocity_1e5_m_per_s": 10.7, "resistivity_times_mean_free_path_1e-16_ohm_m2": 11.5, "lowest_plasma_frequency_eV": 5.57, "highest_plasma_frequency_eV": 8.45, "resistivity_times_mean_free_path_along_best_axis_1e-16_ohm_m2": 7.82, "resistivity_times_mean_free_path_along_worst_axis_1e-16_ohm_m2": 16.0}, "ground_state": {"method": "r²SCAN", "program": "dft", "energy_above_hull_meV_per_atom": 16, "magnetic_order": "none"}, "notes_on_the_results": {"notes": ["The plasma frequency is 8.45 eV along c, 6.23 along b and 5.57 along a, with a root mean square of 6.86. On their own k-mesh, these sums have 0.22 states per eV and atom at the Fermi level.", "The resistivity times λ is 7.82 × 10⁻¹⁶ Ω m² along c, 14.3 along b and 16.0 along a, with a harmonic mean of 11.5.", "The remaining notes are on the crystal's structure and ground state.", "Another structure of this formula, one from Alexandria in space group Cmcm too, with much the same sites, lies 16 meV per atom below the crystal."]}, "run_times": {"this_property": ["r²SCAN single point with band energies, 3 runs (6 atoms, 480 k-points): from 12 s (bands at 170 k-points) to 27 s (bands at 320 k-points) on 4 vCPUs (Intel Xeon), summing to 55 s.", "r²SCAN single point with band energies, 2 runs (6 atoms, 480 k-points): 9 s (bands at 399 k-points) and 12 s (bands at 1,065 k-points) on 16 vCPUs (Intel Xeon).", "BoltzTraP2, band interpolation and Boltzmann transport, 3 runs (6 atoms, 4 bands): from 13 s (399 irreducible k-points) to 14 s (1,065 irreducible k-points) on 4 vCPUs (AMD EPYC), summing to 41 s.", "Together these used 12 vCPU-minutes."]}}